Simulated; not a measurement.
{"formula": "TiS2", "space_group": "Fd-3m", "property": "point defect", "of": {"defect": "S vacancy"}, "method": {"name": "r²SCAN supercell at one k-point, searched from several starting structures in PBEsol, corrected for its size, and set against HSE06's band edges", "program": "VASP 6.6.1, with our DFT code for the band edges and the permittivity, and pydefect 0.10.1 for the correction", "known_error": "Seven anion vacancies' levels were 0.6 eV from measured ones on average; formation energies were 0.5 eV off for Schottky and Frenkel pairs, nearly all in halides, and a like calculation of neutral oxygen vacancies was 0.8 eV off; those tests had no host whose gap r²SCAN closes."}, "notes": ["The remaining notes are on the crystal's structure and ground state.", "A real form can lie above another if it is made at high pressure or temperature. DFT can also misrank two forms, as r²SCAN puts rutile above anatase, and hcp Co above bcc."], "caution": "Some of these results are doubtful; see the notes after them.", "values": {"stable_charges": null, "transition_levels": null, "formation_energy_with_fermi_level_at_valence_band_top_eV": null, "formation_energy_with_fermi_level_in_mid_gap_eV": null}, "structure": {"origin_choice": 2, "cell": {"a": 9.813}, "sites": [["Ti", "16c", 0, 0, 0], ["S", "32e", 0.2473, 0.2473, 0.2473]], "relaxed_in": "r²SCAN", "starting_structure": "a calculated one from the Materials Project"}, "ground_state": {"method": "r²SCAN", "program": "our DFT code", "energy_above_hull_meV_per_atom": 17, "magnetic_order": "none"}, "notes_on_the_results": {"notes": ["Charges from +2 to 0 were calculated, in a supercell of 48 atoms whose images lie 9.8 Å apart. There, at one mean-value k-point, away from Γ, VASP relaxed five defect structures with PBEsol, and then, with r²SCAN, the best at each charge that the defect held. A relaxation stops, often at its first step in the second functional, once it is predicted to gain under 4 meV more in the first or 8 meV in the second, and that gain is counted. One that runs out of steps may have up to 50 meV left. The size correction (after Kumagai and Oba) uses a static permittivity taken as over 200. In our DFT code's perturbation theory with r²SCAN a polar vibration is imaginary, at 72i cm⁻¹, perhaps only for want of k-points, and that vibration is taken as real and very soft. That functional gives this crystal next to no gap, so the permittivity is a rough one, from a coarse k-mesh that avoids the points of high symmetry, and with the response to a field in HSE06.", "The band edges are HSE06's, by our DFT code, 0.3 eV apart. Aligned by the mean electrostatic potential, HSE06's valence-band top lies 0.21 eV below r²SCAN's, and its conduction-band bottom 0.12 eV above r²SCAN's, whose bands overlap by 0.07 eV with the supercell's settings. Since its bands meet or nearly do, r²SCAN's edges needn't be the same states as HSE06's, so whatever rests on them is rough. Unless it is said below, a deep level stays put while those edges move, so its depth changes by that edge's shift.", "The defect's levels aren't settled, since the perfect crystal itself gains by the distortion that the defect sets off.", "What follows is what came out all the same, and none of it is settled. Started from the distortion around one of the defect's states, the perfect supercell falls by 0.20 eV in PBEsol, and each state's energy may hold a gain of that kind. As the Fermi level rises through the gap, the defect's charge goes from +2 to +1, then 0. (+2/+1) is shallow: no deeper state of its electron was found, and a hydrogen-like model with a calculated band mass of 11 free-electron masses binds it by under 0.01 eV. (+1/0) is shallow: no deeper state of its electron was found, and a hydrogen-like model with a calculated band mass of 11 free-electron masses binds it by under 0.01 eV.", "At a charge of +2, its 3 nearest Ti (at first 2.43 Å away) move about 0.35 Å outwards.", "Formation energy, not settled: 0.17 eV with the Fermi level in mid-gap (−0.09 eV at the valence-band top and 0.42 eV at the conduction-band bottom), under the conditions of growth that favour the defect most, with a chemical potential, counted from the element at 0 K, of −0.44 eV for S, in equilibrium with solid Ti₁₃S₂₄ from the Materials Project. Under the conditions that favour it least, it costs 0.36 eV more. Where the energy is below zero, the defect would form until it had moved the Fermi level.", "No run was made at a negative charge, since the search stops where PBEsol shows no level of the defect's own for more electrons, so such a state isn't ruled out.", "With so narrow a gap in r²SCAN the bands are far from parabolic, so the band mass is rough, and so is a shallow level's depth.", "The remaining notes are on the crystal's structure and ground state.", "The crystal lies 17 meV per atom above another structure of this formula, one from the Materials Project in space group P-3m1.", "The ground state's bands, in r²SCAN, touch or overlap only slightly, and that functional can close a real gap."]}, "run_times": {"this_property": ["Our DFT code, r²SCAN single point (12 atoms, 4×4×4 k-mesh): 6 s on 4 vCPUs (AMD EPYC).", "Our DFT code, HSE06 single point with band energies, 2 runs (12 atoms, 4×4×4 k-mesh): 29 s (bands at 1 k-point) and 30 s (bands at 2 k-points) on 16 vCPUs (AMD EPYC).", "Our DFT code, HSE06 single point (12 atoms, 4×4×4 k-mesh): 17 s on 16 vCPUs (AMD EPYC).", "Our DFT code, r²SCAN single point with band energies (12 atoms, 5×5×5 k-mesh, bands at 4 k-points): 7 s on 4 vCPUs (AMD EPYC).", "Our DFT code, r²SCAN DFPT permittivity and Born charges with their ground state, stopped by an error (12 atoms, 4×4×4 k-mesh): 9 s on 16 vCPUs (AMD EPYC).", "Our DFT code, HSE06 DFPT permittivity and Born charges with their ground state (12 atoms, 4×4×4 k-mesh): 18 min on 32 vCPUs (AMD EPYC).", "Our DFT code, r²SCAN DFPT Γ-point phonons with their ground state (12 atoms, 4×4×4 k-mesh): 4.4 min on 16 vCPUs (AMD EPYC).", "pydefect, finite-size charge corrections, 4 runs: 2 to 3 s each on 4 vCPUs (AMD EPYC), summing to 10 s.", "Its runs, timed or not, include those on the perfect crystal, and any on an element, but not those behind its hull of competing phases."]}}